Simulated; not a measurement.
{"formula": "BaAg2PdF6", "space_group": "C2/m", "property": "point defect", "of": {"defect": "La on Ba's site"}, "method": {"name": "DD-RSH-CAM supercell at one k-point, with the atoms held where r²SCAN left them after a search in PBEsol, and corrected for its size", "program": "VASP 6.6.1, with our DFT code for the band gap and the permittivities, and pydefect 0.10.1 for the correction", "known_error": "Seventeen donors' levels were 0.19 eV from measured ones on average, but the six deeper than 0.1 eV were 0.4 off and the worst 1.7."}, "notes": ["Charges from +1 to −1 were calculated, in a supercell of 60 atoms whose images lie 9.9 Å apart. There, at one mean-value k-point, away from Γ, VASP relaxed nine defect structures with PBEsol, and then, with r²SCAN, the best at each charge that the defect held. A relaxation stops, often at its first step in the second functional, once it is predicted to gain under 4 meV more in the first or 8 meV in the second, and that gain is counted. One that runs out of steps may have up to 50 meV left. The size correction (after Kumagai and Oba) uses a static permittivity of 6.7 to 9.4 by axis.", "Only the nearest neighbours are listed, so longer bonds may be left out.", "The remaining notes are on the crystal's structure and ground state.", "r²SCAN puts Cu's and Ag's filled d levels too high, so such a compound's gap is typically 1 to 2 eV too narrow, and can close."], "caution": "Some of these results are doubtful; see the notes after them.", "structure": {"cell": {"a": 9.145, "b": 5.772, "c": 6.689, "beta": 114.13}, "sites": [["Ag", "4i", 0.213, 0, 0.6998], ["Ba", "2a", 0, 0, 0], ["Pd", "2d", 0, 0.5, 0.5], ["F", "4e", 0.25, 0.25, 0], ["F", "8j", 0.0815, 0.2552, 0.3659]], "relaxed_in": "r²SCAN", "starting_structure": "a calculated one from the Alexandria database"}, "values": {"host_band_gap_eV": 6.34, "stable_charges": [1, 0], "further_charges_may_be_stable": true, "transition_levels": [{"charges": "+1/0", "above_valence_band_eV": 4.74, "below_conduction_band_eV": 1.6}]}, "ground_state": {"method": "r²SCAN", "program": "our DFT code", "energy_above_hull_meV_per_atom": 66, "magnetic_order": "none"}, "notes_on_the_results": {"notes": ["VASP then ran DD-RSH-CAM on two of the defect's structures and on the perfect cell, with the atoms held. Those are the states that were stable in r²SCAN or might become so, with any other spin that lay lowest in PBEsol but that neither of the two could hold, and the hybrid hasn't tested any other charge. The valence-band top is the perfect cell's highest level, moved by r²SCAN's step from its k-point to the true top, and the gap of 6.3 eV is DD-RSH-CAM's by our DFT code. DD-RSH-CAM's share of exact exchange falls from 100% at short range to 34% at long range, which is the inverse of the crystal's electronic permittivity, and is half way between at 0.3 Å. Where a band edge is made of d levels whose shell isn't full, DD-RSH-CAM's gap can be far too wide: by 1 to 3 eV in the monoxides from MnO to NiO (Liu et al., 2020, J. Phys.: Condens. Matter 32, 015502). In our tests it is 0.7 eV too wide in TiO₂, whose shell is empty, and in LiCoO₂, whose cobalt has no moment, it is 6.5 eV where HSE06 gives 4.2.", "As the Fermi level rises through the gap, the defect's charge goes from +1 to 0. (+1/0) lies 4.74 eV above the valence-band top and 1.60 eV below the conduction-band bottom. No negative state was found to be stable in the gap.", "Counting from the valence-band top, the study from r²SCAN's energies, in HSE06's gap of 3.3 eV, has (+1/0) not settled.", "At a charge of +1, it has 8 F at 2.41 to 2.55 Å, where Ba had 8 F at 2.70 Å. At a charge of 0, with one unpaired electron and 84% of the atoms' spin on one Pd, it has 8 F at 2.40 to 2.51 Å, where Ba had 8 F at 2.70 Å.", "At a charge of 0, DD-RSH-CAM leaves a force of 2.9 eV/Å, net of any in the perfect cell, on an atom, so that state might gain up to some tenths of an eV by relaxing.", "Where La has a partly filled d or f shell, its levels are less sure, since its structures and spins come from semilocal functionals, and a hybrid too can misplace such a shell. Not every starting structure settled in the search for a distortion that traps an electron at a charge of +1, so a lower state at a charge of 0 may have been missed. At a charge of −1 the extra electrons spread widely from each of the search's usual starting structures that settled in PBEsol, whose conduction band lies too low. So three distorted starting structures were relaxed again at a k-point where that band lies 0.16 eV higher. None gave a settled structure with those electrons localised in the gap. A DX centre isn't ruled out."]}, "run_times": {"this_property": ["Our DFT code, r²SCAN DFPT permittivity and Born charges with their ground state (10 atoms, 96 k-points, further k-points of its own for the field's response): 15 s on 16 vCPUs (Intel Xeon).", "Our DFT code, RPA@r²SCAN dielectric matrix at one q-point with its ground state (10 atoms, 4 k-points, 672 empty bands, 150 eV screening cutoff): 14 s on 16 vCPUs (Intel Xeon).", "Our DFT code, DD-RSH-CAM single point (10 atoms, 60 k-points): 79 s on 16 vCPUs (Intel Xeon).", "Our DFT code, DD-RSH-CAM's screened stand-in single point with band energies (10 atoms, 60 k-points, bands at 3 k-points): 57 s on 16 vCPUs (AMD EPYC).", "Our DFT code, r²SCAN single point (10 atoms, 60 k-points): 12 s on 4 vCPUs (Intel Xeon).", "Our DFT code, HSE06 single point with band energies (10 atoms, 60 k-points, bands at 3 k-points): 2.1 min on 16 vCPUs (Intel Xeon).", "Our DFT code, r²SCAN single point with band energies (10 atoms, 144 k-points, bands at 4 k-points): 13 s on 4 vCPUs (Intel Xeon).", "Our DFT code, r²SCAN DFPT Γ-point phonons, permittivity and Born charges with their ground state (10 atoms, 96 k-points, further k-points of its own for the field's response): 77 s on 16 vCPUs (Intel Xeon).", "pydefect, finite-size charge corrections, 16 runs: 1 to 3 s each on 4 vCPUs (AMD EPYC), summing to 35 s.", "Its runs, timed or not, include those on the perfect crystal, and the semilocal search for the defect's structures."]}}